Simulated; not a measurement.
{"formula": "Rb2NpSbTe4", "space_group": "P2/m", "property": "Bader charges", "method": {"name": "r²SCAN+rVV10, with Bader's analysis of the density", "program": "our DFT code", "known_error": "In our tests on over 100 crystals, our DFT code's and VASP's mean charges of an element differed by 0.01 e in the median, and by about 0.3 e at most, in perchlorates, where our DFT code's match a calculation with all the electrons."}, "notes": ["Sites are numbered by element in the order of the structure's list, and are given only where an element's atoms differ by 0.05 e or more.", "A Bader charge is not an oxidation state: in a salt it's usually smaller, and in an alloy it also counts how the atoms share the space.", "Our own script averages the atoms' charges, and gives any maximum of the density on a bond between two like atoms of a non-metal or metalloid to those atoms.", "The values leave out spin–orbit coupling.", "The remaining notes are on the crystal's structure and ground state.", "A partly filled 5f shell has several states in r²SCAN, and a calculation can end in one that is up to 0.1 eV per atom above the lowest, with another gap and another ranking of the magnetic orders.", "The ground state's moments on neptunium are the spins alone, without the orbital moments that spin–orbit coupling brings. The real moments on neptunium, and their order, may be quite different, or they may vanish.", "With moments on an open 5f shell, the gap in r²SCAN+rVV10 was typically one to two thirds of HSE06's in our tests, both without spin–orbit coupling, which may narrow them.", "With spin–orbit coupling a gap in r²SCAN+rVV10 is usually too narrow, so it needn't be nearer the real one than the gap without.", "r²SCAN+rVV10 can choose the wrong magnetic order, or give one to a crystal that really has none."], "values": {"mean_charges_e": {"Rb": 0.77, "Np": 1.67, "Sb": 0.75, "Te": -0.99}, "charges_of_unlike_sites_e": {"Te1": -1.07, "Te2": -0.91}, "mean_basin_volumes_Å3": {"Rb": 30.1, "Np": 24.2, "Sb": 25.9, "Te": 48.3}}, "structure": {"cell": {"a": 7.909, "b": 4.545, "c": 8.836, "beta": 107.16}, "sites": [["Rb", "1a", 0, 0, 0], ["Rb", "1e", 0.5, 0.5, 0], ["Np", "1f", 0, 0.5, 0.5], ["Sb", "1g", 0.5, 0, 0.5], ["Te", "2m", 0.2404, 0, 0.7053], ["Te", "2n", 0.2712, 0.5, 0.2987]], "relaxed_in": "r²SCAN+rVV10", "starting_structure": "a calculated one from the Alexandria database"}, "ground_state": {"method": "r²SCAN+rVV10", "program": "our DFT code", "energy_above_hull_meV_per_atom": 10, "magnetic_order": "antiferromagnetic"}, "run_times": {"this_property": ["Our DFT code, r²SCAN+rVV10 single point with Bader charges (16 atoms, 72 k-points, spin-polarised): 10 min on 16 vCPUs (Intel Xeon)."]}}